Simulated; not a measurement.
{"formula": "Bi3InS6", "space_group": "Cmc2_1", "property": "surface energy and band edges", "of": {"face": "(1 1 0)", "termination": "S, with Bi at 0.41 Å beneath it as cut"}, "method": {"name": "r²SCAN+rVV10 on a slab, with HSE06 for the band edges that are marked so", "program": "dft", "known_error": "In our tests on ten faces, ionisation energies were on average 0.4 eV off in HSE06 and 0.8 in r²SCAN, and up to 1.1 and 1.7 too low (MgO), and seven faces' affinities 0.3 and 0.4 eV off on average, and up to 0.9 and 1.2; the surface energy is untested."}, "notes": ["The band edges are the crystal's own, and leave out the face's states in the gap.", "The slab is bare and stoichiometric. A learned potential (PET-OMat) chose its cut and starting positions, from which r²SCAN+rVV10 relaxed it, with its middle held. A reconstruction may have been missed.", "The remaining notes are on the crystal's structure and ground state.", "Without spin–orbit coupling, the gap in r²SCAN+rVV10 of a compound of Pb, Bi or Po can be far wider than the real one, as it is in PbTe and Bi₂Te₃.", "With spin–orbit coupling a gap in r²SCAN+rVV10 is usually too narrow, so it needn't be nearer the real one than the gap without."], "values": {"surface_energy_J_per_m2": 0.38, "ionisation_energy_eV": 6.11, "electron_affinity_eV": 4.38, "ionisation_energy_hse06_eV": 6.35, "electron_affinity_hse06_eV": 4.23, "gap_at_face_eV": 1.58, "filled_surface_states_above_valence_top_eV": 0.15, "tensile_surface_stress_averaged_over_directions_N_per_m": 0.0, "outer_atoms_move_out_from_slab_middle_A": {"S": -0.14}}, "structure": {"cell": {"a": 11.064, "b": 13.673, "c": 6.662}, "sites": [["Bi", "4a", 0, 0.0997, 0], ["Bi", "8b", 0.1879, 0.3968, 0.0693], ["In", "4a", 0, 0.3024, 0.6058], ["S", "4a", 0, 0.2775, 0.2459], ["S", "4a", 0, 0.4632, 0.7747], ["S", "8b", 0.1617, 0.03, 0.2828], ["S", "8b", 0.1707, 0.2299, 0.7981]], "relaxed_in": "r²SCAN+rVV10", "starting_structure": "a calculated one from the Alexandria database", "slab": {"atoms": 60, "thickness_A": 25.8, "surface_cell": {"a": 6.66, "b": 8.79, "gamma": 90.0}}}, "ground_state": {"method": "r²SCAN+rVV10", "program": "dft", "energy_above_hull_meV_per_atom": 61, "magnetic_order": "none"}, "notes_on_the_results": {"notes": ["The cut breaks 10.2 Bi–S (2.89 to 3.00 Å) bonds per nm², besides 3.4 Bi–S (3.14 Å) contacts, for the two new faces together.", "The values leave out spin–orbit coupling, which takes the crystal's gap from 1.73 to 1.17 eV, and can move both band edges.", "Another cut of this face gives 0.42 J/m²."]}, "run_times": {"this_property": ["The learned potential PET-OMat, first guess at the structure, which DFT may not use (20 atoms): 7 s on 4 vCPUs (AMD EPYC).", "The learned potential PET-OMat, screening and relaxations of candidate slabs, 3 runs (at most 128 atoms): from 96 s (1 face) to 7.2 min (13 faces) on 16 vCPUs, summing to 10 min.", "r²SCAN+rVV10 relaxation in a fixed cell, 10 runs (cell with vacuum): from 24 s (40 atoms, 6 k-points, 5 steps) to 2.5 min (100 atoms, 3 k-points, 12 steps) on 16 vCPUs, summing to 9.4 min.", "r²SCAN+rVV10 single point, 13 runs (cell with vacuum): from 9 s (40 atoms, 4 k-points) to 91 s (100 atoms, 8 k-points) on 16 vCPUs, summing to 8.0 min.", "r²SCAN+rVV10 single point, 4 runs: from 20 s (20 atoms, 36 k-points) to 37 s (20 atoms, 48 k-points) on 4 vCPUs, summing to 1.9 min.", "r²SCAN+rVV10 single point with band energies, 5 runs (cell with vacuum): from 68 s (60 atoms, 8 k-points, bands at 14 k-points) to 3.5 min (100 atoms, 8 k-points, bands at 14 k-points) on 16 vCPUs, summing to 11 min.", "r²SCAN+rVV10 single point with band energies (20 atoms, 16 k-points, bands at 1 k-point): 14 s on 4 vCPUs (AMD EPYC).", "HSE06 single point with band energies (20 atoms, 16 k-points, bands at 5 k-points): 67 s on 16 vCPUs (AMD EPYC).", "HSE06 single point, 4 runs (cell with vacuum): from 53 s (40 atoms, 4 k-points) to 81 s (60 atoms, 2 k-points) on 16 vCPUs (AMD EPYC), summing to 4.4 min.", "Together these used 12 vCPU-hours.", "These runs were for 5 cuts of its faces together."]}}